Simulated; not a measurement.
{"formula": "Y2VCo16", "space_group": "R3m", "property": "Bader charges", "method": {"name": "r²SCAN, with Bader's analysis of the density", "program": "our DFT code", "known_error": "In our tests on over 100 crystals, our DFT code's and VASP's mean charges of an element differed by 0.01 e in the median, and by about 0.3 e at most, in perchlorates, where our DFT code's match a calculation with all the electrons."}, "notes": ["Sites are numbered by element in the order of the structure's list, and are given only where an element's atoms differ by 0.05 e or more.", "A Bader charge is not an oxidation state: in a salt it's usually smaller, and in an alloy it also counts how the atoms share the space.", "Our own script averages the atoms' charges, and gives any maximum of the density on a bond between two like atoms of a non-metal or metalloid to those atoms.", "Electrons between the atoms, as in an electride, count as an atom's unless the density has a maximum there.", "The remaining notes are on the crystal's structure and ground state.", "r²SCAN puts the magnetic metals Cr, Fe and Co too low in energy beside many of their compounds, so one that has been made can seem unstable, most of all where that element is among its competing phases.", "r²SCAN can give a metal moments that are too large, or that the real one lacks, and can choose the wrong order."], "structure": {"cell": {"a": 8.28, "c": 12.199}, "sites": [["Y", "3a", 0, 0, 0], ["Y", "3a", 0, 0, 0.3084], ["V", "3a", 0, 0, 0.5661], ["Co", "3a", 0, 0, 0.7521], ["Co", "9b", 0.1647, 0.8353, 0.8317], ["Co", "9b", 0.1676, 0.8324, 0.1476], ["Co", "9b", 0.1675, 0.8325, 0.4905], ["Co", "18c", 0.0363, 0.3702, 0.3257]], "relaxed_in": "r²SCAN", "starting_structure": "a guess, made by putting other elements into another crystal's structure, and relaxing or resizing it with learned potentials"}, "values": {"mean_charges_e": {"Y": 1.68, "V": 1.01, "Co": -0.27}, "charges_of_unlike_sites_e": {"Co1": -0.19, "Co2": -0.28, "Co3": -0.36, "Co4": -0.31, "Co5": -0.22}, "mean_basin_volumes_Å3": {"Y": 14.0, "V": 10.2, "Co": 12.7}}, "ground_state": {"method": "r²SCAN", "program": "our DFT code", "energy_above_hull_meV_per_atom": 10, "magnetic_order": "ferrimagnetic"}, "run_times": {"this_property": ["Our DFT code, r²SCAN single point with Bader charges (19 atoms, 400 k-points, spin-polarised): 5.2 min on 16 vCPUs (Intel Xeon)."]}}